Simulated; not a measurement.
{"formula": "SrZn2O3", "space_group": "Immm", "property": "spin–orbit splittings at the band edges", "method": {"name": "r²SCAN with spin–orbit coupling", "program": "dft", "known_error": "In our tests on 11 semiconductors with no atom heavier than tellurium, r²SCAN's split-off energies were typically 5% under the measured ones (in Carrier and Wei, arXiv:cond-mat/0403409), while its gaps are usually too narrow, and its spin splittings have had only one test against measurement (Sakano et al., arXiv:1205.3005)."}, "notes": ["The bands, and so the gap, were made self-consistent with spin–orbit coupling, with no atom moved.", "The crystal has an inversion, which with time reversal keeps every level twofold, so no band's spins are split.", "Coordinates of k are in the reciprocal axes of the conventional cell.", "The remaining notes are on the crystal's structure and ground state.", "The gap of an oxide of Zn, Cd, In or tetravalent Sn in r²SCAN is often half the real one."], "values": {"r²SCAN_gap_without_the_coupling_eV": 1.87, "r²SCAN_gap_with_the_coupling_eV": 1.87, "valence_top_at": "zone-boundary point k = (0.5, 0.5, 0)", "conduction_bottom_at": "Γ", "valence_spin_splitting_meV": 0, "valence_spin_splitting_coefficient_α_eV_Å": 0, "conduction_spin_splitting_meV": 0, "conduction_spin_splitting_coefficient_α_eV_Å": 0}, "structure": {"cell": {"a": 3.322, "b": 4.261, "c": 10.433}, "sites": [["Sr", "2a", 0, 0, 0], ["Zn", "4i", 0, 0, 0.3119], ["O", "2c", 0.5, 0.5, 0], ["O", "4j", 0.5, 0, 0.1986]], "relaxed_in": "r²SCAN", "starting_structure": "a calculated one from the Open Quantum Materials Database"}, "ground_state": {"method": "r²SCAN", "program": "dft", "energy_above_hull_meV_per_atom": 33, "magnetic_order": "none"}, "notes_on_the_results": {"notes": ["Without the coupling, neither edge is a threefold level that lies clear of the other bands, so no split-off energy is given.", "The remaining notes are on the crystal's structure and ground state.", "The crystal's relaxation began in space group Pmmn with 12 atoms in the primitive cell, and ended within 0.03 Å of the higher symmetry of space group Immm."]}, "run_times": {"this_property": ["r²SCAN+SOC single point with band energies (6 atoms, 144 k-points, with a search for the band edges over many further k-points): 7 s on 16 vCPUs (AMD EPYC)."]}}